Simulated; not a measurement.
{"fragment": "RuOF4", "formula": "RuOF4", "covered_by": "F*, 12 in the cell, or 11.8 a nm²", "face": "Ru(0001)", "about": "Part of a network of reactions for the thermal atomic layer deposition of Ru on itself. The slab was cut from the crystal at rev-vdW-DF2's lattice (a = 2.711, c = 4.276 Å), and is 6.4 Å thick, with its lowest 50% of atoms held. In rev-vdW-DF2's tests of this slab with Cl, CO and an adatom, a finer k-mesh than the energies' moved an energy of adsorption by up to 0.01 eV (0.5%), a wider cell (where the site was the same) by 0.01 eV (0.6%), and more held layers by 0.07 eV (3.3%), where the percentages are of those energies' mean size.", "method": "Plane-wave PAW DFT in our DFT code. rev-vdW-DF2 made the structures and vibrations, from starts that learned potentials proposed, and r²SCAN+rVV10, optB88-vdW and RPBE are single points on those structures. optB88-vdW is close kin to rev-vdW-DF2, so their agreement shows little. RPBE has no dispersion, so it binds large fragments too weakly, to the slab and to each other. A star marks what is adsorbed. Energies are electronic, with no zero-point energy unless they say so. PET-MAD ran with D3 dispersion. The slab is Ru64, with its lowest 32 atoms held, in a cell of 1.02 nm² by 25 Å, with a dipole correction. Its k-mesh is 2×2 shifted for structures and 3×3 shifted for energies, which are extrapolated from a Gaussian smearing of 0.2 eV. Each energy had a search for lower electronic states. rev-vdW-DF2's also tested for a magnet, and the other methods have spin only where it found one. In a bond or a structure the slab's atoms are marked (s) and the layer's (l), and z is from the slab's highest atom under the layer alone. Atoms count as bonded within 1.22 times the sum of their covalent radii plus 0.1 Å, and hollows of different stacking aren't told apart. Wavenumbers are with the slab held still, so by the reduced mass the stretch of a bond to one of its atoms is too low, by up to about half where that atom is much the lighter. The layer is held still too, so the stretch of a heavy atom's bond to one of its light atoms can be several times too low. The layer's copies are spectators, and whatever the equation names is added to them. Every structure has that same count, which stay whole on the slab but are arranged anew, and its energy is taken against the layer alone, as its own search arranged it, which needn't be the lowest way. What is added can squeeze the spectators into the rest of a small cell, which can cost more than on a wide face at this coverage. Only a metal atom that is added, bare or in a complex, may bond to spectators, and not if one of its ligands is their like. Any other bond to one counts as another species, and so as another step. Whether such a layer would form, or last at a process's temperature, isn't tested here.", "the_layer_alone_in_rev-vdW-DF2": {"copies_by_their_bonds": {"F to 3 Ru": 8, "F to 1 Ru": 4}}, "known_errors": ["Against 9 binding energies of H, O and small molecules on Ru, Rh and Ir, derived from measurements, the mean absolute error was 0.33 eV (29% of the mean size) in rev-vdW-DF2, 0.49 (43%) in r²SCAN+rVV10, 0.33 (29%) in optB88-vdW and 0.29 (25%) in RPBE. In rev-vdW-DF2, all of them were too strong. RPBE's error is mostly that of NH₃ and two alkanes, which it binds too weakly or not at all. In rev-vdW-DF2, 7 differences between them of over 0.2 eV (0.61 on average) were 25% off, and 100% had the right sign. So rev-vdW-DF2 missed our pass mark (0.2 eV and 25%, with differences under 50% off and 85% right in sign). Trends between faces are barely tested. No measured case had a halogen, a precursor or a large ligand, or was on Mo or a compound.", "In all 26 whole reactions that were checked against tabulated enthalpies (of metal halides, carbonyls and RuO₄), all four methods put the way from the gaseous precursor to the film too far uphill, by a mean 1.6 to 1.9 eV a molecule (47% to 57% of the mean size). Their spread doesn't show this error, and how it's shared among the steps is unknown.", "That check is of clean faces. Among spectators only two values were checked, water's binding among O on Ru and CO's barrier to burning among O on Rh (with 0.44 of a layer, against the measured 0.5), and the mean absolute error was 0.18 eV (20% of the mean size) in rev-vdW-DF2, 0.33 (37%) in r²SCAN+rVV10, 0.18 (21%) in optB88-vdW and 0.27 (30%) in RPBE. These are too few for a pass.", "A lower arrangement may exist. A fragment that is no step's reactant has seldom had such a start.", "Of 161 random states and tops on covered faces, a search twice as long from another seed found one lower by over 0.1 eV for 29 (18%), by 1.12 eV at most, and only a higher one for 25. It found one for 1 of the 2 that had none.", "In 14 random cases with no spin in the narrower cells, VASP's r²SCAN+rVV10 gave the saddles' heights over their two ends within 0.008 eV of this program's on average (1.0% of their mean size), and 0.04 eV at worst."], "search": "The learned potential PET-MAD relaxed 56 starts, and then 32 changes to the lowest. The starts brought the free molecule down onto the layer or into a hole in it, or took its poses from the clean face, so a lower form may lie behind a barrier. Some were set aside, as it bonded to a spectator (3 starts). Another learned potential relaxed the lowest again. DFT relaxed 4 of the proposed structures.", "reaction": "RuOF4(g) → RuOF4*", "its_energy_eV": {"covered": {"rev-vdW-DF2": -0.24, "r²SCAN+rVV10": -0.35, "optB88-vdW": -0.37, "RPBE": 0.1, "range": "0.47 eV, 177% of their mean size (0.13 eV without RPBE)", "signs": "differ, but only by RPBE's"}, "clean": {"rev-vdW-DF2": -4.61, "r²SCAN+rVV10": -5.4, "optB88-vdW": -4.69, "RPBE": -2.98}}, "rise_from_the_clean_face_eV": {"rev-vdW-DF2": 4.36, "r²SCAN+rVV10": 5.05, "optB88-vdW": 4.32, "RPBE": 3.08, "range": "1.97 eV, 47% of their mean size (0.73 eV without RPBE)", "signs": "agree"}, "in_rev-vdW-DF2": {"bonded": "it lies clear of the slab", "bonded_on_the_clean_face": "Ru to 3 Ru; F to 1 Ru (×3); O to 2 Ru", "bonds_to_the_slab_Å": "none, and the nearest contact is 3.97 Å", "own_bonds_Å": {"Ru1–F2": 1.85, "Ru1–F3": 1.85, "Ru1–F4": 1.85, "Ru1–F5": 1.85, "Ru1–O6": 1.62}, "bader_charge_e": 0.03, "bader_charges_e": {"Ru1": 2.34, "F2": -0.47, "F3": -0.47, "F4": -0.47, "F5": -0.47, "O6": -0.43}, "work_function_eV": {"the_layer_alone": 7.5, "with_it": 7.64}, "wavenumbers_cm-1": "10 14 17 33 34 43 89 236 237 249 300 332 333 598 650 687 691 1061", "to_the_nearest_spectators_Å": ["F5–F(l) 2.86", "F4–F(l) 2.90", "O6–F(l) 2.93"], "structure_Å": "Ru1 0.00 0.00 4.80; F2 -0.76 -0.98 6.17; F3 0.61 1.06 6.19; F4 -0.22 1.63 3.95; F5 -1.58 -0.41 3.93; O6 1.24 -0.82 4.14; F(l) -2.88 -1.42 1.58; F(l) -0.15 3.31 1.58; F(l) 2.56 -1.40 1.59"}, "notes": ["RuOF4* is bound differently on the clean face (Ru to 3 Ru; F to 1 Ru (×3); O to 2 Ru), so the two faces' values are of unlike states."], "run_times": ["a search for a fragment's layers with the learned potential PET-MAD (88 atoms): 1,569 s on 16 vCPUs (AMD EPYC).", "anneals by molecular dynamics, and relaxations with a learned potential, and not DFT (76 atoms): 120 s on one shared H100.", "relaxations with a learned potential, and not DFT, 2 runs (76 to 82 atoms): 2 s each on one shared H100.", "rev-vdW-DF2 relaxation of a slab in our DFT code, 8 runs (76 to 82 atoms): 44 to 443 s each on 16 vCPUs (AMD EPYC, Intel Xeon).", "rev-vdW-DF2 single point on a slab in our DFT code, with a search for lower electronic states, 5 runs (76 to 82 atoms): 115 to 726 s each on 16 vCPUs (AMD EPYC, Intel Xeon).", "a search for a fragment's poses with the learned potential PET-MAD (70 atoms): 624 s on 16 vCPUs (AMD EPYC).", "a search for a fragment's poses among spectators with the learned potential PET-MAD (82 atoms): 760 s on 16 vCPUs (Intel Xeon).", "r²SCAN+rVV10 single point on a slab in our DFT code, with a search for lower electronic states, 3 runs (76 to 82 atoms): 130 to 401 s each on 16 vCPUs (AMD EPYC, Intel Xeon).", "optB88-vdW single point on a slab in our DFT code, with a search for lower electronic states, 3 runs (76 to 82 atoms): 60 to 162 s each on 16 vCPUs (AMD EPYC, Intel Xeon).", "RPBE single point on a slab in our DFT code, with a search for lower electronic states, 3 runs (76 to 82 atoms): 51 to 91 s each on 16 vCPUs (AMD EPYC, Intel Xeon).", "rev-vdW-DF2 force constants of an adsorbate by finite differences in our DFT code (82 atoms): 676 s on 16 vCPUs (Intel Xeon).", "rev-vdW-DF2 relaxation with a molecule's height held in our DFT code, with the learned potential PET-MAD choosing the steps, 2 runs (82 atoms): 397 to 501 s each on 16 vCPUs (AMD EPYC)."]}